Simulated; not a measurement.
{"formula": "Rb3Sr3IO8", "space_group": "R-3m", "property": "relaxed structure and formation energy", "method": {"name": "r²SCAN", "program": "dft", "known_error": "On oxides and halides in our tests, it missed measured formation enthalpies by 0.07 eV per atom and volumes by 1% on average. Its competing phases and elements may have used any of our builds. Put on one zero, their energies agreed within 0.13 meV per atom in nine of ten, but about one magnetic run in fifty ended in another state."}, "notes": ["A learned potential took the relaxation's first steps, and DFT finished it. No distortion of lower symmetry was looked for, except any that an order of spins or orbitals brings, so the crystal may be unstable against one.", "The values with spin–orbit coupling rest on a further run, with no atom moved. All the others leave it out.", "The hull is built from a list of measured and predicted phases of these elements, in the same method. Most of those were relaxed by a learned potential and then loosely by DFT, which in a few left the potential's cell as it was.", "A label such as O1 counts that element's sites, in the structure's order.", "The formation energy is relative to bcc Rb, fcc Sr (ferromagnetic in r²SCAN, unlike the real metal; the moments lower that metal by about 8 meV per Sr atom), solid I₂ and O₂ molecules.", "Our list of phases has no other structure of this formula, so none was compared."], "values": {"formation_energy_eV_per_atom": -1.896, "energy_above_hull_meV_per_atom": 49, "cohesive_energy_eV_per_atom": 4.0, "band_gap_eV": 0.8, "gap_is_direct": true, "least_direct_gap_eV": 0.8, "density_g_per_cm3": 4.3, "volume_Å3_per_atom": 19.92, "magnetic_order": "none", "formation_energy_with_spin_orbit_eV_per_atom": -1.89, "band_gap_with_spin_orbit_eV": 0.8, "least_direct_gap_with_spin_orbit_eV": 0.8, "dimensions_of_bonding": 3, "is_polar": false, "nearest_neighbours_Å": {"I–O": 1.91, "Sr–O": 2.42, "Rb–O": 2.9}, "neighbours": {"Rb": "6 O (4 at 2.90 and 2 at 2.94 Å)", "Sr": "6 O (2 at 2.42 and 4 at 2.63 Å)", "I": "6 O at 1.91 Å [IO₆ octahedron]", "O1": "3 Sr at 2.42 Å and 3 Rb at 2.94 Å", "O2": "1 I at 1.91 Å, 2 Sr at 2.63 Å and 2 Rb at 2.90 Å"}, "shortest_distances_of_other_pairs_Å": {"Rb–Rb": 3.63, "Sr–Sr": 3.63, "Rb–Sr": 3.88}, "lowest_mixture_of_other_formulas": [{"formula": "Rb5IO6", "space_group": "C2/m", "share_of_atoms": 0.4, "formation_energy_eV_per_atom": -1.295, "structure_is_by_analogy": true}, {"formula": "RbSr2IO6", "space_group": "P2_1/c", "share_of_atoms": 0.333, "formation_energy_eV_per_atom": -1.901, "structure_is_by_analogy": true}, {"formula": "SrO", "space_group": "Fm-3m", "share_of_atoms": 0.267, "formation_energy_eV_per_atom": -2.976, "structure_is_from": "the Materials Project"}], "energy_above_that_mixture_meV_per_atom": 49}, "structure": {"cell": {"a": 7.267, "c": 19.606}, "sites": [["Rb", "9d", 0.5, 0, 0.5], ["Sr", "9e", 0.5, 0, 0], ["I", "3a", 0, 0, 0], ["O", "6c", 0, 0, 0.2718], ["O", "18h", 0.1253, 0.8747, 0.0549]], "relaxed_in": "r²SCAN", "before_relaxation": {"source": "a calculated one from the Alexandria database", "space_group": "R-3m", "cell": {"a": 7.35, "c": 19.796}, "sites": [["Rb", "9d", 0.5, 0, 0.5], ["Sr", "9e", 0.5, 0, 0], ["I", "3a", 0, 0, 0], ["O", "6c", 0, 0, 0.2724], ["O", "18h", 0.1257, 0.8743, 0.0551]]}}, "notes_on_the_results": {"notes": ["Through its 6 O, Sr shares edges with 4 Sr and 2 I. Through its 6 O, I shares edges with 6 Sr. That count leaves out Rb.", "No moments survive from a start with parallel spins.", "The band gap is direct, at Γ.", "At its size, the gap in r²SCAN is typically 20 to 40% too narrow, by our tests, and can be under half the real one."]}, "run_times": {"relaxation_and_ground_state": ["The learned potential PET-MAD, first guess at the structure, which DFT may not use (15 atoms): 12 s on 4 vCPUs (Intel Xeon).", "r²SCAN single point, 3 runs (15 atoms): from 9 s (50 k-points) to 20 s (50 k-points, spin-polarised) on 4 vCPUs (Intel Xeon), summing to 45 s.", "r²SCAN relaxation (15 atoms, 4×4×4 k-mesh, 6 steps): 10 s on 16 vCPUs (Intel Xeon).", "r²SCAN single point with band energies (15 atoms, 108 k-points, bands at 60 k-points): 9 s on 16 vCPUs (Intel Xeon).", "r²SCAN single point with band energies (15 atoms, 108 k-points, bands at 3 k-points): 27 s on 4 vCPUs (Intel Xeon).", "r²SCAN+SOC single point with band energies (15 atoms, 50 k-points, bands at 8 k-points): 11 s on 16 vCPUs (Intel Xeon).", "Together these used 14 vCPU-minutes."]}}